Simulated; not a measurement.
{"formula": "Nb5Mn4P4", "space_group": "I4/m", "property": "surface energy and work function", "of": {"face": "(1 1 0)", "termination": "half a plane of Nb, with Nb at 0.50 Å and P at 1.40 Å beneath it as cut"}, "method": {"name": "r²SCAN on a slab", "program": "dft", "known_error": "In our r²SCAN tests on four faces of Fe and Ni, work functions were 0.25 to 1.0 eV too low, and Fe's mean surface energy matched measurement; other magnets' are untested."}, "notes": ["The slab was started in the crystal's magnetic order, and no other was tried at the face.", "The surface stress is rough: in our test on one face of a metal, it went from 0.8 to 1.9 N/m with the mesh and the thickness.", "The moments are sizes, for each element's outermost atoms, however deep those lie. Each is within a sphere whose radius is about 0.4 of its atom's shortest bond, so a change in that bond at the face changes the value by that alone.", "The cut leaves half of one plane on each side, and a face that ends in a whole plane can have very different values.", "The cut breaks 31.8 Nb–Nb (2.95 to 3.39 Å), 23.9 Nb–P (2.59 to 2.62 Å) and 8.0 Nb–Mn (2.99 Å) bonds per nm², for the two new faces together.", "The slab is bare and stoichiometric. A learned potential (PET-OMat) chose its cut and starting positions, from which r²SCAN relaxed it. A reconstruction may have been missed, and no other thickness was tried.", "The remaining notes are on the crystal's structure and ground state.", "r²SCAN can give a metal moments that are too large, or that the real one lacks, and can choose the wrong order."], "caution": "The crystal's structure or ground state is in some doubt; see the notes after the results.", "structure": {"cell": {"a": 10.09, "c": 3.522}, "sites": [["Nb", "2a", 0, 0, 0], ["Nb", "8h", 0.301, 0.3722, 0], ["Mn", "8h", 0.102, 0.5799, 0], ["P", "8h", 0.0588, 0.2523, 0]], "relaxed_in": "r²SCAN", "starting_structure": "a guess, made by putting other elements into another crystal's structure, and relaxing or resizing it with learned potentials", "slab": {"atoms": 52, "thickness_A": 14.3, "surface_cell": {"a": 3.52, "b": 14.27, "gamma": 90.0}}}, "values": {"surface_energy_J_per_m2": 2.71, "work_function_eV": 3.49, "tensile_surface_stress_averaged_over_directions_N_per_m": 0.7, "outer_atoms_move_out_from_slab_middle_A": {"Nb": -0.1}, "moment_within_spheres_of_topmost_atoms_μB": {"Mn": 2.67}, "their_moment_within_spheres_in_the_crystal_μB": {"Mn": 2.4}}, "ground_state": {"method": "r²SCAN", "program": "dft", "energy_above_hull_meV_per_atom": 8, "magnetic_order": "antiferromagnetic"}, "notes_on_the_results": {"notes": ["Another cut of this face gives 1.9 J/m², as the mean of its two sides.", "Another cut of this face gives 2.21 J/m², as the mean of its two sides.", "The remaining notes are on the crystal's structure and ground state.", "In its magnetic order, a distortion strains the crystal by up to 0.5% and shifts atoms by up to 0.03 Å, which is averaged out in the structure that is given."]}, "run_times": {"this_property": ["The learned potential PET-OMat, first guess at the structure, which DFT may not use (26 atoms): 12 s on 4 vCPUs (AMD EPYC).", "The learned potential PET-OMat, screening and relaxations of candidate slabs, 4 runs: from 51 s (at most 96 atoms, 1 face) to 1.8 min (at most 125 atoms, 3 faces) on 16 vCPUs, summing to 5.4 min.", "r²SCAN relaxation in a fixed cell, 5 runs (spin-polarised, cell with vacuum): from 2.2 min (26 atoms, 55 k-points, 6 steps) to 8.8 min (78 atoms, 22 k-points, 7 steps) on 16 vCPUs, summing to 28 min.", "r²SCAN single point, 10 runs (spin-polarised): from 92 s (26 atoms, 672 k-points) to 7.8 min (78 atoms, 48 k-points, cell with vacuum) on 16 vCPUs (AMD EPYC), summing to 34 min.", "Together these used 18 vCPU-hours.", "These runs were for 5 cuts of its faces together."]}}